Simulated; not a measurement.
{"material": "amorphous SiO₂/largely crystalline HfO₂ with an oxide layer of 75% Eu and 25% Pr", "family": "dipole layers between amorphous silica and largely crystalline hafnia", "design": {"dopant": "Eu", "codopant": "Pr", "share": 25}, "added_cations_1e14_per_cm2": {"Eu": 5.44, "Pr": 1.81}, "method": "Learned potentials made this structure. NEP89 quenched the two films, and PET-MAD relaxed them, and then, with every mass set to 25 u, melted the middle of the stack at 5000 K, held it at 3200 K for 4.5 ps, cooled it to 1400 K in 9 ps and then to 100 K, and relaxed it. r²SCAN in VASP at 420 eV (PAW, Γ point, dipole correction) then relaxed it for up to 12 steps, towards 0.12 eV/Å. Atoms tagged 0 stayed where the potentials put them, and those tagged 2 moved as one body. A threshold shift is the vacuum step of a blank, which is the same stack with a layer of HfO₂, less this stack's. The learned potential is poor for open 4f shells, so it melted Y in place of Eu, and only the DFT relaxation tells the two apart. There Eu is trivalent, with its 4f electrons held in the core, so their levels are left out of the gap. The learned potential is poor for open 4f shells, so it melted La in place of Pr, and only the DFT relaxation tells the two apart. There Pr is trivalent, with its 4f electrons held in the core, so their levels are left out of the gap. Our DFT code has no PAW file of Eu, Gd or Yb with 4f in the core, so VASP calculated these cells. The undoped ones are our DFT code's.", "check_against_measurements": "This method missed its check: for six elements, differences between mean shifts were 0.32 V off, where 0.25 was allowed and predicting no change gives 0.44. That supports a large change's direction, and not its size. The other quantities are unchecked. No measured shift was compared for Eu. No measured shift was compared for Pr.", "limits": "There is no silicon channel, gate metal or fixed charge, and the layer was put at the interface by hand. The potentials have no explicit long-range electrostatics. PET-MAD's energies favour large dipoles more than r²SCAN's do, so it probably exaggerates differences between layers. The slab's free faces can set its gap. The melt's height is fixed by an assumed volume for each oxide, which the added thickness mostly repeats.", "note": "This is one small glass. Its step scatters from glass to glass by 0.6 to 1.2 V, depending on the layer, so only the mean of many is a prediction. A state's shares are of its weight inside VASP's PAW spheres, and another division would give other shares.", "caution": "Some of these results are doubtful; see the notes after them.", "zero_of_the_shifts": "The blank only adds HfO₂ to HfO₂, which should shift nothing, yet its vacuum step lies 0.26 ± 0.05 V from that of the stack with no layer, for an unknown cause. So the zero of these shifts is unsure by about that much, and those from the blank were mostly more negative than the measured ones.", "threshold_shift_of_all_cells_V": {"mean": -0.383, "standard_error": 0.066, "cells": 128, "mean_from_the_stack_with_no_layer": -0.118}, "r2SCAN": {"vacuum_step_hafnia_less_silica_eV": -1.737, "slab_gap_eV": 3.408, "highest_filled_state_shares": {"O": 0.75, "Si": 0.0, "Hf": 0.0, "Pr": 0.01, "Eu": 0.23}, "lowest_empty_state_shares": {"O": 0.13, "Si": 0.0, "Hf": 0.87, "Pr": 0.0, "Eu": 0.0}, "threshold_shift_V": 0.047, "largest_force_left_eV_per_angstrom": 0.667, "dopants": {"Eu": {"effective_coordination_number": 4.91, "oxygen_bond_angstrom": 2.289, "share_of_its_oxygens_on_Si": 0.48, "share_of_its_oxygens_on_Hf": 0.39}, "Pr": {"effective_coordination_number": 5.9, "oxygen_bond_angstrom": 2.433, "share_of_its_oxygens_on_Si": 0.5, "share_of_its_oxygens_on_Hf": 0.36}}, "Si_O_Si_bridges": 42, "oxygens_on_one_Si": 12, "O_O_bonds": 0}, "structure_from_the_learned_potentials": {"cell_angstrom": [10.5, 10.5, 29.0], "elements": "O O O O O O O O O Si O O Si Si O Si Si Si O O O O O O O Si O O O O O Si O O O O O O O O O O Si Si Si O Si O O O Si O O O Si Si O O Si Si Si O Si O Si Si O O Si O Si Si O Hf O O O O O O O Hf Hf O O O Hf Hf O Hf O O O Hf Hf O Hf O O O Hf O O O O O O Hf O O O O Hf O O Hf O Hf Hf O O O O Hf O Hf O O O O O Hf O Hf Hf O Hf Hf O Hf O Hf O O O O Pr O Eu O O Pr Eu O Eu Eu O O O O O Eu Eu O", "tags": "10010001001010111010110111011000110111100011001000000010111011111011000022212112122111212112221111111212121121222111112212211211122222122122212211111111111111111111", "positions_angstrom": [[1.661, 1.246, 10.431], [7.977, 2.748, 6.713], [0.426, 9.484, 7.295], [2.86, 8.327, 14.167], [2.584, 2.646, 5.585], [4.185, 0.449, 6.047], [9.515, 9.741, 5.108], [1.88, 5.729, 9.88], [2.039, 4.202, 7.612], [7.746, 1.691, 7.908], [0.032, 10.224, 11.986], [6.371, 1.012, 7.452], [2.69, 0.788, 9.253], [0.568, 9.525, 5.669], [9.038, 3.188, 14.593], [5.307, 5.122, 9.597], [1.808, 6.451, 11.359], [9.56, 9.828, 8.083], [6.057, 10.195, 10.243], [1.297, 8.131, 5.171], [8.706, 6.229, 9.873], [4.277, 1.241, 9.284], [8.597, 4.931, 5.471], [8.6, 8.215, 11.664], [7.488, 1.953, 9.49], [0.914, 1.127, 11.887], [0.085, 3.268, 6.083], [8.958, 5.736, 12.402], [5.83, 6.179, 10.682], [8.351, 9.051, 7.328], [9.152, 0.88, 7.913], [5.559, 10.349, 6.705], [3.91, 2.256, 12.483], [0.383, 7.264, 11.186], [2.138, 6.81, 7.347], [3.155, 9.701, 9.528], [9.654, 9.46, 9.633], [6.289, 1.957, 11.759], [7.146, 1.247, 14.624], [9.245, 4.48, 8.055], [2.243, 1.184, 7.738], [7.773, 6.522, 7.423], [9.348, 6.793, 11.237], [3.756, 8.39, 12.831], [9.147, 3.828, 6.547], [1.614, 5.299, 5.289], [5.159, 3.121, 11.891], [8.038, 7.598, 5.086], [1.598, 0.23, 5.336], [6.657, 4.666, 8.682], [1.607, 3.85, 6.093], [4.051, 5.562, 8.605], [10.165, 6.702, 6.451], [6.602, 9.758, 5.565], [6.949, 0.996, 10.682], [1.216, 6.734, 6.012], [0.016, 2.373, 12.328], [5.302, 7.973, 13.211], [4.744, 10.125, 9.292], [2.69, 1.112, 6.168], [4.11, 4.088, 16.556], [3.048, 7.496, 11.651], [9.25, 9.632, 11.177], [4.002, 9.998, 12.387], [3.527, 0.85, 13.189], [8.066, 5.465, 8.603], [4.792, 3.817, 10.486], [8.17, 0.294, 11.493], [8.619, 6.443, 6.05], [5.19, 9.317, 7.936], [2.451, 5.576, 8.36], [8.099, 9.102, 5.716], [5.534, 3.908, 22.097], [4.064, 7.408, 23.484], [2.768, 2.161, 23.859], [1.279, 9.096, 16.574], [5.211, 9.158, 23.91], [6.916, 5.814, 20.276], [2.908, 4.388, 15.558], [8.063, 3.91, 21.907], [9.48, 9.218, 20.032], [6.65, 5.658, 22.388], [1.4, 2.161, 22.384], [1.566, 5.586, 20.304], [9.349, 5.669, 19.693], [4.233, 0.266, 18.323], [1.401, 9.16, 22.382], [0.103, 5.568, 18.037], [10.462, 2.158, 23.911], [2.865, 0.62, 19.822], [1.572, 0.67, 18.282], [2.769, 9.163, 23.857], [2.767, 5.664, 23.858], [4.064, 0.408, 23.487], [8.185, 3.924, 19.693], [5.468, 8.993, 16.36], [2.722, 3.857, 19.765], [5.334, 3.012, 16.299], [1.818, 6.824, 18.058], [6.511, 4.036, 18.494], [5.729, 9.306, 18.216], [2.814, 7.41, 21.9], [1.88, 9.119, 19.986], [5.209, 5.657, 23.91], [1.61, 2.166, 20.302], [8.018, 5.661, 23.863], [5.789, 4.157, 12.982], [5.512, 2.21, 18.562], [0.284, 3.911, 22.098], [6.898, 9.182, 20.125], [0.285, 7.41, 22.097], [10.462, 9.16, 23.91], [9.315, 7.41, 23.49], [9.355, 2.194, 19.745], [6.865, 2.159, 20.224], [5.63, 5.964, 18.654], [0.542, 1.655, 16.085], [0.356, 9.291, 18.359], [4.063, 3.907, 23.488], [8.064, 0.41, 21.905], [9.666, 7.605, 18.042], [8.02, 2.162, 23.864], [8.065, 7.409, 21.905], [0.039, 2.228, 17.967], [4.059, 5.473, 19.81], [6.651, 2.16, 22.39], [3.736, 3.37, 18.008], [9.528, 0.288, 18.018], [4.695, 5.595, 16.906], [2.814, 0.41, 21.901], [5.536, 0.41, 22.097], [9.316, 0.408, 23.488], [0.285, 0.41, 22.093], [1.399, 5.661, 22.384], [2.796, 7.16, 19.77], [5.21, 2.159, 23.914], [6.652, 9.159, 22.387], [8.258, 0.439, 19.725], [5.538, 7.409, 22.096], [9.314, 3.909, 23.491], [8.02, 9.162, 23.862], [8.349, 7.51, 19.756], [2.811, 3.91, 21.903], [10.461, 5.66, 23.912], [1.895, 0.865, 13.189], [1.598, 5.466, 12.618], [2.332, 6.747, 15.685], [7.294, 5.785, 14.83], [2.352, 0.383, 16.182], [7.054, 7.415, 18.077], [9.25, 3.88, 17.828], [9.311, 0.908, 14.475], [6.931, 3.505, 14.848], [4.161, 2.199, 20.079], [6.114, 9.829, 14.552], [10.385, 4.313, 13.392], [10.466, 5.989, 16.036], [6.815, 0.597, 18.214], [8.172, 9.058, 14.91], [4.031, 0.668, 14.704], [1.257, 3.879, 18.29], [8.393, 7.231, 15.986], [6.598, 6.257, 12.714], [4.525, 7.836, 18.974]]}, "structure_after_r2SCAN": {"cell_angstrom": [10.5, 10.5, 29.0], "elements": "O O O O O O O O O Si O O Si Si O Si Si Si O O O O O O O Si O O O O O Si O O O O O O O O O O Si Si Si O Si O O O Si O O O Si Si O O Si Si Si O Si O Si Si O O Si O Si Si O Hf O O O O O O O Hf Hf O O O Hf Hf O Hf O O O Hf Hf O Hf O O O Hf O O O O O O Hf O O O O Hf O O Hf O Hf Hf O O O O Hf O Hf O O O O O Hf O Hf Hf O Hf Hf O Hf O Hf O O O O Pr O Eu O O Pr Eu O Eu Eu O O O O O Eu Eu O", "tags": "10010001001010111010110111011000110111100011001000000010111011111011000022212112122111212112221111111212121121222111112212211211122222122122212211111111111111111111", "positions_angstrom": [[1.59, 1.147, 10.365], [7.977, 2.748, 6.713], [0.426, 9.484, 7.295], [2.702, 8.635, 13.974], [2.584, 2.646, 5.585], [4.185, 0.449, 6.047], [9.515, 9.741, 5.108], [1.863, 5.734, 9.882], [2.039, 4.202, 7.612], [7.746, 1.691, 7.908], [-0.084, 10.224, 11.989], [6.371, 1.012, 7.452], [2.658, 0.72, 9.227], [0.568, 9.525, 5.669], [8.782, 3.283, 14.193], [5.303, 5.12, 9.549], [1.743, 6.6, 11.274], [9.56, 9.828, 8.083], [6.041, 10.14, 10.226], [1.297, 8.131, 5.171], [8.643, 6.156, 9.924], [4.24, 1.189, 9.333], [8.597, 4.931, 5.471], [8.493, 8.187, 11.592], [7.463, 1.935, 9.495], [0.819, 1.109, 11.796], [0.085, 3.268, 6.083], [9.029, 5.798, 12.481], [5.752, 6.254, 10.564], [8.351, 9.051, 7.328], [9.152, 0.88, 7.913], [5.559, 10.349, 6.705], [3.765, 2.392, 12.378], [0.297, 7.328, 11.046], [2.138, 6.81, 7.347], [3.115, 9.631, 9.44], [9.601, 9.481, 9.632], [6.144, 1.889, 11.748], [6.923, 1.396, 14.593], [9.245, 4.48, 8.055], [2.243, 1.184, 7.738], [7.773, 6.522, 7.423], [9.309, 6.777, 11.25], [3.625, 8.554, 12.629], [9.147, 3.828, 6.547], [1.614, 5.299, 5.289], [5.117, 3.16, 11.871], [8.038, 7.598, 5.086], [1.598, 0.23, 5.336], [6.657, 4.666, 8.682], [1.607, 3.85, 6.093], [4.051, 5.562, 8.605], [10.165, 6.702, 6.451], [6.602, 9.758, 5.565], [6.87, 0.986, 10.659], [1.216, 6.734, 6.012], [-0.007, 2.399, 12.203], [5.103, 7.993, 12.956], [4.71, 10.076, 9.296], [2.69, 1.112, 6.168], [3.47, 3.906, 15.883], [2.903, 7.734, 11.433], [9.154, 9.602, 11.164], [3.972, 10.15, 12.167], [3.451, 0.959, 13.028], [8.066, 5.465, 8.603], [4.83, 3.812, 10.43], [8.079, 0.287, 11.51], [8.619, 6.443, 6.05], [5.19, 9.317, 7.936], [2.451, 5.576, 8.36], [8.099, 9.102, 5.716], [5.003, 3.777, 21.409], [3.533, 7.278, 22.796], [2.238, 2.031, 23.171], [0.7, 8.818, 16.047], [4.68, 9.027, 23.222], [6.373, 5.6, 19.593], [2.188, 4.17, 14.951], [7.533, 3.779, 21.219], [8.954, 9.103, 19.414], [6.12, 5.527, 21.7], [0.869, 2.03, 21.696], [1.085, 5.47, 19.639], [8.847, 5.481, 19.073], [3.777, 0.07, 17.669], [0.87, 9.029, 21.694], [-0.317, 5.436, 17.455], [9.931, 2.027, 23.223], [2.414, 0.489, 19.154], [1.128, 0.464, 17.645], [2.239, 9.032, 23.169], [2.237, 5.533, 23.17], [3.533, 0.277, 22.799], [7.665, 3.782, 19.011], [5.664, 8.858, 15.826], [2.252, 3.735, 19.115], [4.706, 2.867, 15.664], [1.43, 6.613, 17.433], [6.081, 3.907, 17.644], [5.335, 9.166, 17.657], [2.283, 7.279, 21.212], [1.419, 8.966, 19.355], [4.678, 5.527, 23.222], [1.108, 2.018, 19.598], [7.488, 5.53, 23.175], [5.731, 4.182, 12.955], [4.987, 2.074, 17.82], [-0.247, 3.78, 21.41], [6.384, 9.067, 19.505], [-0.246, 7.28, 21.409], [9.932, 9.029, 23.222], [8.784, 7.279, 22.802], [8.85, 2.075, 19.149], [6.338, 2.104, 19.535], [5.167, 5.832, 17.909], [0.155, 1.578, 15.562], [-0.11, 9.205, 17.826], [3.532, 3.777, 22.8], [7.533, 0.279, 21.217], [9.309, 7.434, 17.568], [7.49, 2.031, 23.176], [7.535, 7.278, 21.217], [-0.366, 2.082, 17.452], [3.61, 5.327, 19.106], [6.121, 2.029, 21.702], [3.172, 3.214, 17.369], [9.077, 0.178, 17.44], [4.059, 5.434, 16.214], [2.283, 0.279, 21.213], [5.005, 0.279, 21.41], [8.786, 0.278, 22.8], [-0.246, 0.279, 21.406], [0.868, 5.531, 21.696], [2.378, 7.005, 19.1], [4.68, 2.028, 23.226], [6.121, 9.029, 21.699], [7.768, 0.343, 19.086], [5.007, 7.278, 21.408], [8.783, 3.778, 22.803], [7.489, 9.031, 23.174], [7.901, 7.326, 19.159], [2.281, 3.779, 21.215], [9.93, 5.529, 23.224], [1.822, 0.84, 13.082], [1.623, 5.827, 12.693], [1.969, 6.725, 15.125], [6.997, 5.919, 14.766], [1.9, 0.086, 15.456], [6.64, 7.258, 17.579], [8.777, 3.703, 17.182], [9.01, 1.017, 13.964], [6.832, 3.665, 15.054], [3.674, 2.062, 19.387], [6.011, 9.981, 14.065], [10.561, 4.305, 13.631], [10.192, 5.84, 15.461], [6.335, 0.497, 17.617], [8.116, 9.243, 14.232], [3.918, 0.666, 14.521], [0.771, 3.758, 17.71], [8.174, 7.501, 15.513], [6.535, 6.308, 12.591], [4.052, 7.668, 18.198]]}, "notes_on_the_results": {"known_limit": "Where our DFT code holds a lanthanide's 4f shell in the core, it uses pslibrary's PAW files with an added f projector. That projector was set by agreement with VASP, so a repeat in VASP isn't wholly independent. "}, "run_times": ["melt and quench of 2 cells with the learned potential PET-MAD, 64 runs (164 atoms): 2,054 to 5,279 s each on 4 vCPUs (AMD EPYC, Intel Xeon).", "r²SCAN relaxation in VASP, 128 runs (164 atoms): 1,186 to 5,922 s each on 16 vCPUs (AMD EPYC, Intel Xeon).", "HSE06 single point in VASP, 4 runs (164 atoms): 1,214 to 2,394 s each on 16 vCPUs (AMD EPYC)."]}